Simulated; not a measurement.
{"formula": "K2BaUSe4", "space_group": "P2/m", "property": "effective masses", "method": {"name": "r²SCAN+rVV10 without spin–orbit coupling or phonons, as the bare bands' conductivity masses, averaged over each edge's carriers at 300 K", "program": "The DFT code and BoltzTraP2 26.3.1", "known_error": "We have no test on magnets or on f bands, whose masses depend strongly on the functional."}, "notes": ["A carrier's mass is the harmonic mean over directions.", "The distance to the next band is the least at one k-point, among the states within 0.1 eV of the edge.", "A density-of-states mass is that of one band with both spins which would hold as many carriers.", "The moments are held in their order, which a real crystal may have lost at 300 K. Another order, even of nearly the same energy, can halve or double a heavy mass.", "Values are capped at 50 mₑ. A heavier mass is only rough, and the interpolation's noise can make it far too light.", "In reality an actinide's 5f bands are much changed by spin–orbit coupling and by correlation, which are left out, so the figures for any edge that is made of them are only a rough guide.", "Coordinates of k are in the reciprocal axes of the conventional cell.", "The remaining notes are on the crystal's structure and ground state.", "A partly filled 5f shell has several states in r²SCAN, and a calculation can end in one that is up to 0.1 eV per atom above the lowest, with another gap and another ranking of the magnetic orders.", "The ground state's moments on uranium are the spins alone, without the orbital moments that spin–orbit coupling brings. The real moments on uranium, and their order, may be quite different, or they may vanish.", "r²SCAN puts the filled 5f levels of uranium too high and the empty ones too low, so the real gap may be much wider than r²SCAN's.", "r²SCAN+rVV10 can choose the wrong magnetic order, or give one to a crystal that really has none."], "caution": "Some of these results are doubtful; see the notes after them.", "structure": {"cell": {"a": 7.842, "b": 4.426, "c": 7.922, "beta": 108.72}, "sites": [["K", "1a", 0, 0, 0], ["K", "1e", 0.5, 0.5, 0], ["Ba", "1f", 0, 0.5, 0.5], ["U", "1g", 0.5, 0, 0.5], ["Se", "2m", 0.2794, 0, 0.7167], ["Se", "2n", 0.2883, 0.5, 0.2893]], "relaxed_in": "r²SCAN+rVV10", "starting_structure": "a calculated one from the Alexandria database"}, "values": {"electron_mass_mₑ": 2.8, "electron_masses_by_direction_mₑ": {"along a": 1.9, "along b": 1.9, "normal to the ab plane": "over 50"}, "electron_density_of_states_mass_mₑ": 2.7, "effective_density_of_conduction_states_at_300_K_per_cm3": 1.1e+20, "conduction_bottom_at": "zone-boundary point k = (0, 0.5, 0.5)", "distance_to_the_next_conduction_band_of_its_spin_eV": 0.21, "distance_to_the_conduction_bottom_of_the_other_spin_eV": 0.98, "hole_mass_mₑ": 2.1, "hole_masses_by_direction_mₑ": {"along b": 0.76, "at 6° from a": 15, "at 6° from the normal to the ab plane": "over 50"}, "hole_density_of_states_mass_mₑ": 2.5, "effective_density_of_valence_states_at_300_K_per_cm3": 1e+20, "valence_top_at": "Γ", "distance_to_the_next_valence_band_of_its_spin_eV": 0.3, "distance_to_the_valence_top_of_the_other_spin_eV": 0.96}, "ground_state": {"method": "r²SCAN+rVV10", "program": "dft", "energy_above_hull_meV_per_atom": 32, "magnetic_order": "ferromagnetic", "kind_of_order_is_decided_in_this_method": false}, "notes_on_the_results": {"notes": ["Electrons, whose edge lies at the zone-boundary point k = (0, 0.5, 0.5): 1.87 mₑ along a, 1.94 along b and 220 normal to the ab plane, with a harmonic mean of 2.84. Their density-of-states mass, that of one band with both spins which would hold as many carriers as all their valleys do, is 2.72 mₑ. At the edge's own wavevector, the next band of its spin lies 0.35 eV higher. Among the states within 0.1 eV of the edge, that vertical distance falls to about 0.21 eV. The other spin's edge lies about 0.98 eV higher.", "Holes, whose edge lies at Γ: 0.76 mₑ along b, 15.3 at 6° from a and 60 at 6° from the normal to the ab plane, with a harmonic mean of 2.15. Their density-of-states mass, that of one band with both spins which would hold as many carriers as all their valleys do, is 2.54 mₑ. At the edge's own wavevector, the next band of its spin lies 0.39 eV lower. Among the states within 0.1 eV of the edge, that vertical distance falls to about 0.30 eV. The other spin's edge lies about 0.96 eV lower.", "HSE06 puts the conduction bottom at zone-boundary point k = (0, 0.5, 0), so the electrons' masses may differ from these.", "The gap of these bands, 0.53 eV, is well under HSE06's, 2.29, so their edges may be other states than the real ones, or have other shapes.", "The remaining notes are on the crystal's structure and ground state.", "The magnetic order is undecided, since the lowest states are too close to rank with confidence.", "The magnetic order is in doubt, since the runs that ranked the orders may have filled the orbitals differently."]}, "run_times": {"this_property": ["r²SCAN+rVV10 single point with band energies, 5 runs (8 atoms, 144 k-points, spin-polarised): from 25 s (bands at 72 k-points) to 51 s (bands at 320 k-points) on 16 vCPUs (Intel Xeon), summing to 3.4 min.", "BoltzTraP2, band interpolation and Boltzmann transport (8 atoms, 5 bands, 576 irreducible k-points): 5 s on 4 vCPUs (AMD EPYC).", "Together these used 54 vCPU-minutes."]}}